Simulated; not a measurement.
{"formula": "CaAlF5", "space_group": "Immm", "property": "effective masses", "method": {"name": "r²SCAN without spin–orbit coupling or phonons, as the bare bands' conductivity masses, averaged over each edge's carriers at 300 K", "program": "The DFT code and BoltzTraP2 26.3.1", "known_error": "We have no test on bands as narrow as its holes', whose masses depend strongly on the functional, and whose real carriers often hop as small polarons, while in our tests the electrons' masses of 12 semiconductors were 8% off HSE06's."}, "notes": ["A carrier's mass is the harmonic mean over directions.", "The distance to the next band is the least at one k-point, among the states within 0.1 eV of the edge.", "Coordinates of k are in the reciprocal axes of the conventional cell.", "The remaining notes are on the crystal's structure and ground state.", "The gap of a halide in r²SCAN is typically 25 to 35% too narrow, by our tests."], "structure": {"cell": {"a": 3.684, "b": 6.4, "c": 7.917}, "sites": [["Ca", "2a", 0, 0, 0], ["Al", "2c", 0.5, 0.5, 0], ["F", "2d", 0.5, 0, 0.5], ["F", "4h", 0, 0.2843, 0.5], ["F", "4i", 0, 0, 0.2771]], "relaxed_in": "r²SCAN", "starting_structure": "a calculated one from the Alexandria database"}, "values": {"electron_mass_mₑ": 0.62, "electron_masses_by_direction_mₑ": {"along b": 0.56, "along a": 0.62, "along c": 0.69}, "electron_density_of_states_mass_mₑ": 0.61, "effective_density_of_conduction_states_at_300_K_per_cm3": 1.2e+19, "conduction_bottom_at": "Γ", "distance_to_the_next_conduction_band_eV": 1.47, "hole_mass_mₑ": 8.4, "hole_masses_by_direction_mₑ": {"along a": 3.7, "along c": 16, "along b": 39}, "hole_density_of_states_mass_mₑ": 15, "effective_density_of_valence_states_at_300_K_per_cm3": 1.4e+21, "valence_top_at": "zone-boundary point k = (0.5, 0.5, 0)", "distance_to_the_next_valence_band_eV": 0.05}, "ground_state": {"method": "r²SCAN", "program": "dft", "energy_above_hull_meV_per_atom": 16, "magnetic_order": "none"}, "notes_on_the_results": {"notes": ["The remaining notes are on the crystal's structure and ground state.", "Another structure of this formula, a measured one (COD 1000300) in space group C2/c, lies 11 meV per atom below the crystal."]}, "run_times": {"this_property": ["r²SCAN single point with band energies, 5 runs (7 atoms, 96 k-points): from 9 s (bands at 292 k-points) to 14 s (bands at 320 k-points) on 4 vCPUs (AMD EPYC), summing to 53 s.", "BoltzTraP2, band interpolation and Boltzmann transport (7 atoms, 4 bands, 471 irreducible k-points): 8 s on 4 vCPUs (AMD EPYC).", "Together these used 4.1 vCPU-minutes."]}}